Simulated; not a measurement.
{"formula": "Ti3MnC2As2", "space_group": "P3m1", "property": "orbital make-up of the electronic states", "method": {"name": "r²SCAN, with Löwdin's projections of the states", "program": "our DFT code", "known_error": "In our tests on 61 crystals, our DFT code and VASP agreed within 0.05 eV on a centre and 1 point on a share nine times in ten, but another choice of orbitals often changes a share by 10 to 60% of itself, and typically moves a centre by 0.1 eV, or by 0.3 for an early metal's d and 0.7 for a metal's p."}, "notes": ["Our DFT code projects the states on free atoms' orbitals, made orthogonal by Löwdin's method, and our own script averages over energy, so counts and shares are approximate.", "A shell's centre is the mean energy of the middle 80% of its filled states, over all its element's atoms, and its marks are the means around their 10% and 90% points. Its count includes its share of the bonds, so a formally empty shell has one too.", "Energies are from the Fermi level, and states are counted down to −12 eV, or −17 for Ti 3d, C 2p, As 4s and As 4p. A shell may have gaps between its marks, so its centre is a mean and needn't be a level. Weight in a distant band can pull a mark far out, and the centre too.", "Densities of states are of both spins, and are converged to about 5%, except beside narrow peaks and in dips. Those at the Fermi level are averaged over about 0.1 eV, so beside a steep edge they take in its tail.", "The rest of the states lies in shells that aren't named, such as most elements' outer s, or in no orbital, as between the atoms. Most metals' empty p shells aren't projected on, so their neighbours' counts and shares take in part of that weight.", "The remaining notes are on the crystal's structure and ground state.", "r²SCAN can give a metal moments that are too large, or that the real one lacks, and can choose the wrong order."], "caution": "The crystal's structure or ground state is in some doubt; see the notes after the results.", "values": {"filled_shells": {"Ti 3d": {"electrons_per_atom": 2.9, "centre_eV": -2.7, "lower_mark_eV": null, "upper_mark_eV": -0.4}, "Mn 3d": {"electrons_per_atom": 5.7, "centre_eV": -2.87, "lower_mark_eV": -5.4, "upper_mark_eV": -0.8}, "C 2p": {"electrons_per_atom": 3.4, "centre_eV": -3.65, "lower_mark_eV": -5.5, "upper_mark_eV": -2.1}, "As 4s": {"electrons_per_atom": 1.6, "centre_eV": -11.43, "lower_mark_eV": -13.1, "upper_mark_eV": -8.2}, "As 4p": {"electrons_per_atom": 3.7, "centre_eV": -3.59, "lower_mark_eV": -6.3, "upper_mark_eV": -1.0}}, "states_at_the_fermi_level_per_eV_per_atom": 0.47, "mean_states_per_eV_per_atom_in_ranges_from_the_fermi_level": {"−1.5 to 0 eV": 0.44, "−0.3 to 0 eV": 0.58, "0 to 0.3 eV": 0.3, "0 to 1.5 eV": 0.44}, "shares_at_the_fermi_level_percent": {"Ti 3d": 56, "Mn 3d": 19, "As 4p": 15, "C 2p": 7, "As 4s": 1, "the rest": 3}, "states_at_the_fermi_level_per_eV_per_atom_of_its_element": {"Ti 3d": 0.7, "Mn 3d": 0.72, "C 2p": 0.13, "As 4s": 0.013, "As 4p": 0.28}}, "structure": {"cell": {"a": 3.196, "c": 11.556}, "sites": [["Ti", "1a", 0, 0, 0], ["Ti", "1a", 0, 0, 0.3188], ["Ti", "1b", "1/3", "2/3", 0.5147], ["Mn", "1b", "1/3", "2/3", 0.8193], ["C", "1c", "2/3", "1/3", 0.4169], ["C", "1c", "2/3", "1/3", 0.9062], ["As", "1a", 0, 0, 0.6785], ["As", "1b", "1/3", "2/3", 0.1595]], "relaxed_in": "r²SCAN", "starting_structure": "a calculated one from the Open Quantum Materials Database"}, "ground_state": {"method": "r²SCAN", "program": "our DFT code", "energy_above_hull_meV_per_atom": 93, "magnetic_order": "ferromagnetic", "kind_of_order_is_decided_in_this_method": false}, "notes_on_the_results": {"notes": ["Part of Ti 3d lies far down, among the s bands, which pull its lower mark down to −7.5 eV, so that isn't given as a value.", "Within 1.5 eV of the Fermi level the density of states, per eV and atom and averaged over about 0.1 eV, is highest (0.77) at the upper end of that range. Within 1.5 eV of the Fermi level it is lowest (0.21) at +0.30 eV.", "The remaining notes are on the crystal's structure and ground state.", "The magnetic order is undecided, since the lowest states are too close to rank with confidence."]}, "run_times": {"this_property": ["Our DFT code, r²SCAN single point with density of states (8 atoms, 507 k-points, 3,456-point k-mesh for the density of states, spin-polarised): 75 s on 16 vCPUs (Intel Xeon)."]}}